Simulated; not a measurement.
{"formula": "Rb3Mn2PaO8", "space_group": "C2", "property": "band gap", "method": {"name": "HSE06, without phonons or spin–orbit coupling, but for the values that name the coupling", "program": "dft", "known_error": "In our tests on 44 magnetic insulators of 3d metals, HSE06 missed the measured gap, mostly an edge of absorption, by 0.7 eV on average, and was usually too wide."}, "notes": ["The least direct gap is taken within one spin.", "HSE06's band edges were sought on its k-mesh, at points where the ground state's bands lie at or near their edges, and where its own levels pointed to a narrower gap. So a place that symmetry doesn't fix is usually taken from those bands, and is only rough.", "That is with the moments along c, and is only an estimate, since a magnet's band edges may be other states in the two methods.", "Coordinates of k are in the reciprocal axes of the conventional cell.", "The remaining notes are on the crystal's structure and ground state.", "Few compounds of Pa have been made, so a missing competing phase is likelier than usual.", "r²SCAN+U can choose the wrong magnetic order, or give one to a crystal that really has none.", "With a U, an order of the d orbitals can distort a crystal far more than it really does."], "caution": "The crystal's structure or ground state is in some doubt; see the notes after the results.", "values": {"band_gap_eV": 2.26, "gap_type": "indirect", "valence_top_at": "near k = (0, 0.52, 0)", "conduction_bottom_at": "Γ", "least_direct_gap_eV": 2.38, "least_direct_gap_at": "near k = (0, 0.52, 0)", "band_gap_with_spin_orbit_eV": 2.26, "sizes_of_the_largest_moments_within_atomic_spheres_μB": {"Mn": 2.3}}, "structure": {"cell": {"a": 10.337, "b": 6.048, "c": 7.894, "beta": 91.54}, "sites": [["Rb", "2a", 0, 0, 0], ["Rb", "4c", 0.165, 0.466, 0.292], ["Mn", "4c", 0.1686, 0.4579, 0.746], ["Pa", "2b", 0, 0.9625, 0.5], ["O", "4c", 0.0825, 0.2071, 0.6616], ["O", "4c", 0.0909, 0.7066, 0.6605], ["O", "4c", 0.1606, 0.3949, 0.9493], ["O", "4c", 0.1733, 0.9722, 0.3439]], "relaxed_in": "r²SCAN+U (U = 1.7 eV on Mn)", "starting_structure": "a calculated one from the Alexandria database"}, "ground_state": {"method": "r²SCAN+U", "program": "dft", "energy_above_hull_meV_per_atom": 157, "band_gap_eV": 0.89, "band_gap_with_spin_orbit_eV": 0.89, "magnetic_order": "ferromagnetic", "kind_of_order_is_decided_in_this_method": false}, "notes_on_the_results": {"notes": ["Both edges belong to the majority spin.", "Spin–orbit coupling doesn't change the gap in r²SCAN+U on this structure, and so is taken not to change HSE06's.", "The remaining notes are on the crystal's structure and ground state.", "The crystal's relaxation began in space group P-3m1 with 14 atoms in the primitive cell, and didn't keep that symmetry.", "The magnetic order is undecided, since the lowest states are too close to rank with confidence."]}, "run_times": {"this_property": ["HSE06 single point with band energies (14 atoms, 36 k-points, bands at 7 k-points, spin-polarised): 5.7 min on 16 vCPUs (Intel Xeon)."]}}